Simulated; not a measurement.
{"formula": "YFe6Zn6", "space_group": "Immm", "property": "Bader charges", "method": {"name": "r²SCAN, with Bader's analysis of the density", "program": "our DFT code", "known_error": "In our tests on over 100 crystals, our DFT code's and VASP's mean charges of an element differed by 0.01 e in the median, and by about 0.3 e at most, in perchlorates, where our DFT code's match a calculation with all the electrons."}, "notes": ["Sites are numbered by element in the order of the structure's list, and are given only where an element's atoms differ by 0.05 e or more.", "A Bader charge is not an oxidation state: in a salt it's usually smaller, and in an alloy it also counts how the atoms share the space.", "Our own script averages the atoms' charges, and gives any maximum of the density on a bond between two like atoms of a non-metal or metalloid to those atoms.", "Electrons between the atoms, as in an electride, count as an atom's unless the density has a maximum there.", "The remaining notes are on the crystal's structure and ground state.", "r²SCAN puts the magnetic metals Cr, Fe and Co too low in energy beside many of their compounds, so one that has been made can seem unstable, most of all where that element is among its competing phases.", "r²SCAN can give a metal moments that are too large, or that the real one lacks, and can choose the wrong order."], "structure": {"cell": {"a": 4.944, "b": 8.61, "c": 8.709}, "sites": [["Y", "2a", 0, 0, 0], ["Fe", "4j", 0.5, 0, 0.2315], ["Fe", "8k", 0.25, 0.25, 0.25], ["Zn", "4g", 0, 0.3506, 0], ["Zn", "4h", 0, 0.2935, 0.5], ["Zn", "4i", 0, 0, 0.3447]], "relaxed_in": "r²SCAN", "starting_structure": "a calculated one from the Alexandria database"}, "values": {"mean_charges_e": {"Y": 1.68, "Fe": -0.11, "Zn": -0.17}, "charges_of_unlike_sites_e": {"Zn1": -0.09, "Zn2": -0.29, "Zn3": -0.13}, "mean_basin_volumes_Å3": {"Y": 14.9, "Fe": 13.6, "Zn": 14.8}}, "ground_state": {"method": "r²SCAN", "program": "our DFT code", "energy_above_hull_meV_per_atom": 146, "magnetic_order": "antiferromagnetic"}, "run_times": {"this_property": ["Our DFT code, r²SCAN single point with Bader charges (26 atoms, 250 k-points, spin-polarised): 1.8 min on 16 vCPUs (Intel Xeon)."]}}